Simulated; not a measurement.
{"material": "amorphous SiO₂/largely crystalline HfO₂ with an oxide layer of Th", "family": "dipole layers between amorphous silica and largely crystalline hafnia", "design": {"dopant": "Th", "codopant": null, "share": 50}, "added_cations_1e14_per_cm2": {"Th": 7.26}, "method": "Learned potentials made this structure. NEP89 quenched the two films, and PET-MAD relaxed them, and then, with every mass set to 25 u, melted the middle of the stack at 5000 K, held it at 3200 K for 4.5 ps, cooled it to 1400 K in 9 ps and then to 100 K, and relaxed it. r²SCAN at 500 eV (PAW, Γ point, dipole correction) then relaxed it for up to 12 steps, towards 0.12 eV/Å. Atoms tagged 0 stayed where the potentials put them, and those tagged 2 moved as one body. The undoped stacks' and crystalline oxides' values were calculated beforehand in the DFT code, with the same PAW files. A threshold shift is the vacuum step of a blank, which is the same stack with a layer of HfO₂, less this stack's.", "check_against_measurements": "This method missed its check: for six elements, differences between mean shifts were 0.32 V off, where 0.25 was allowed and predicting no change gives 0.44. That supports a large change's direction, and not its size. The other quantities are unchecked. No measured shift was compared for Th.", "limits": "There is no silicon channel, gate metal or fixed charge, and the layer was put at the interface by hand. The potentials have no explicit long-range electrostatics. PET-MAD's energies favour large dipoles more than r²SCAN's do, so it probably exaggerates differences between layers. The slab's free faces can set its gap. The melt's height is fixed by an assumed volume for each oxide, which the added thickness mostly repeats.", "note": "This is one small glass. Its step scatters from glass to glass by 0.6 to 1.2 V, depending on the layer, so only the mean of many is a prediction. A state's shares are as the DFT code divides it among the atoms, and another division would give other shares.", "zero_of_the_shifts": "The blank only adds HfO₂ to HfO₂, which should shift nothing, yet its vacuum step lies 0.26 ± 0.05 V from that of the stack with no layer, for an unknown cause. So the zero of these shifts is unsure by about that much, and those from the blank were mostly more negative than the measured ones.", "threshold_shift_of_all_cells_V": {"mean": -0.469, "standard_error": 0.066, "cells": 127, "mean_from_the_stack_with_no_layer": -0.197}, "r2SCAN": {"vacuum_step_hafnia_less_silica_eV": -0.34, "slab_gap_eV": 4.2, "highest_filled_state_shares": {"O": 0.95, "Si": 0.0, "Hf": 0.05, "Th": 0.0}, "lowest_empty_state_shares": {"O": 0.32, "Si": 0.01, "Hf": 0.05, "Th": 0.62}, "threshold_shift_V": -0.114, "largest_force_left_eV_per_angstrom": 0.084, "dopants": {"Th": {"effective_coordination_number": 6.21, "oxygen_bond_angstrom": 2.375, "share_of_its_oxygens_on_Si": 0.47, "share_of_its_oxygens_on_Hf": 0.58}}, "Si_O_Si_bridges": 40, "oxygens_on_one_Si": 16, "O_O_bonds": 0}, "structure_from_the_learned_potentials": {"cell_angstrom": [10.5, 10.5, 30.0], "elements": "O O Si Si Si O O O Si O O Si O O Si O Si O Si Si O O O O O Si O Si O O O O Si O Si Si O O Si O O O O Si O O O O O O Si O O Si O O O O O O Si O Si O Si Si O O O Si Si O O O O O O O Hf O O Hf O Hf O Hf Hf O Hf O Hf Hf O O Hf O O O Hf O O O O O O Hf O O Hf O O Hf O O Hf O Hf O Hf O Hf Hf Hf O Hf O Hf O O O Hf O O O O O O O O O Hf O O Hf Th O O Th Th Th O O O O O O O O Th O O O O Th O Th O Th", "tags": "111000111001100110111010000111100000001000100111101011110011111010111000221111211121221112211211222122211221112111112111122122111212121122111112111111111111111111111111", "positions_angstrom": [[7.628, 6.75, 11.913], [9.175, 0.28, 11.021], [1.07, 5.905, 11.285], [5.177, 0.056, 6.921], [10.236, 8.836, 7.306], [8.065, 0.122, 8.62], [2.24, 3.013, 13.066], [2.571, 10.106, 10.47], [6.502, 2.869, 11.312], [1.141, 4.42, 7.7], [4.697, 5.555, 5.74], [1.3, 2.794, 11.78], [8.061, 2.711, 11.84], [2.021, 5.082, 5.335], [1.091, 3.98, 6.134], [8.66, 0.808, 13.705], [4.844, 8.641, 14.029], [6.965, 6.523, 6.883], [8.844, 9.79, 9.744], [5.072, 5.177, 9.584], [1.057, 6.108, 9.652], [5.476, 10.496, 8.484], [8.222, 6.585, 9.321], [4.266, 1.364, 6.521], [8.49, 2.088, 6.891], [3.159, 6.142, 5.866], [2.283, 10.496, 5.55], [5.325, 0.754, 9.872], [4.18, 7.273, 14.739], [1.55, 2.067, 10.389], [5.7, 6.67, 9.98], [9.384, 10.019, 6.51], [2.674, 8.983, 6.064], [4.204, 9.258, 6.641], [2.622, 1.268, 6.534], [8.585, 3.684, 6.547], [8.774, 4.814, 7.727], [2.877, 6.382, 7.453], [2.532, 1.039, 9.648], [6.706, 0.15, 6.314], [2.934, 7.616, 5.182], [1.292, 8.655, 6.895], [3.716, 8.73, 12.751], [8.154, 0.487, 7.042], [1.854, 2.555, 5.955], [7.697, 8.778, 10.314], [3.413, 5.015, 9.489], [6.304, 8.388, 13.529], [4.663, 10.038, 14.861], [9.471, 7.399, 7.114], [10.308, 5.626, 16.843], [7.084, 4.106, 5.956], [5.112, 4.591, 14.775], [8.956, 1.387, 12.212], [6.544, 1.737, 10.148], [1.138, 4.751, 17.116], [10.009, 3.853, 5.701], [5.543, 4.683, 8.104], [2.382, 6.561, 11.898], [0.009, 6.375, 12.516], [7.229, 7.189, 10.439], [7.161, 6.541, 15.774], [3.59, 10.052, 11.773], [2.164, 1.002, 8.093], [3.953, 5.661, 15.234], [2.068, 5.464, 8.516], [10.49, 2.021, 12.453], [4.001, 1.694, 9.787], [8.364, 4.916, 13.993], [8.352, 6.4, 7.746], [6.032, 5.204, 6.63], [10.206, 9.215, 8.887], [9.363, 3.302, 23.174], [1.857, 10.163, 22.555], [0.16, 2.506, 15.108], [2.459, 5.398, 14.583], [4.505, 6.348, 19.348], [7.948, 9.127, 15.583], [3.3, 8.563, 23.003], [2.69, 1.36, 15.581], [9.314, 4.403, 16.295], [8.194, 0.494, 19.084], [9.942, 8.647, 24.818], [5.924, 3.67, 21.98], [1.888, 1.568, 24.48], [3.069, 1.527, 22.817], [3.576, 10.16, 16.748], [4.968, 5.6, 22.003], [3.152, 5.195, 18.607], [4.117, 3.345, 22.97], [8.674, 1.384, 22.969], [0.488, 0.18, 20.996], [5.883, 9.222, 20.159], [6.798, 4.719, 23.714], [5.992, 10.472, 21.796], [9.567, 6.401, 18.044], [9.754, 6.997, 22.932], [7.2, 7.71, 24.745], [5.925, 6.583, 23.793], [10.102, 0.188, 16.271], [9.868, 10.138, 22.678], [1.493, 3.519, 22.68], [1.969, 8.615, 24.633], [6.767, 2.048, 22.625], [4.487, 1.3, 17.64], [0.614, 6.889, 24.393], [1.711, 6.779, 22.695], [2.031, 1.576, 20.968], [8.073, 0.609, 15.804], [10.103, 5.346, 20.977], [1.88, 4.994, 24.703], [3.446, 1.759, 19.362], [0.438, 8.745, 20.262], [6.592, 2.436, 15.685], [7.222, 4.561, 15.627], [10.302, 0.582, 19.06], [8.708, 5.207, 22.934], [10.025, 1.903, 21.371], [0.682, 3.579, 20.701], [6.883, 2.003, 19.557], [1.408, 6.992, 20.646], [3.011, 5.14, 22.994], [0.5, 3.351, 24.374], [0.088, 8.962, 13.627], [8.37, 8.506, 23.34], [9.884, 1.386, 24.662], [8.368, 5.135, 19.359], [7.581, 4.467, 21.119], [10.491, 6.52, 15.434], [7.367, 10.3, 23.338], [5.584, 7.281, 20.691], [9.904, 5.177, 24.715], [4.592, 1.436, 21.045], [5.384, 8.355, 22.556], [7.383, 6.935, 22.272], [6.858, 0.162, 17.443], [3.93, 6.73, 24.055], [4.296, 10.487, 23.241], [2.314, 0.082, 18.377], [3.157, 7.979, 21.102], [6.176, 2.514, 17.864], [3.902, 5.558, 16.818], [2.326, 5.048, 20.774], [0.676, 10.236, 24.268], [0.215, 2.479, 17.426], [7.118, 4.384, 17.767], [3.021, 0.635, 12.822], [1.761, 7.516, 13.864], [8.302, 7.493, 13.876], [4.232, 2.196, 14.193], [8.737, 9.103, 18.393], [4.523, 3.479, 18.945], [1.932, 3.144, 19.013], [5.073, 10.259, 11.142], [9.783, 3.599, 19.148], [8.0, 0.146, 21.022], [1.927, 9.194, 15.849], [1.78, 6.896, 18.705], [0.041, 4.404, 14.095], [7.181, 6.782, 19.451], [0.738, 4.288, 11.494], [4.708, 8.696, 17.32], [5.566, 2.42, 12.547], [6.788, 8.192, 17.514], [8.528, 1.896, 17.41], [0.894, 0.446, 14.401], [5.844, 4.21, 10.68], [0.435, 8.997, 17.933]]}, "structure_after_r2SCAN": {"cell_angstrom": [10.5, 10.5, 30.0], "elements": "O O Si Si Si O O O Si O O Si O O Si O Si O Si Si O O O O O Si O Si O O O O Si O Si Si O O Si O O O O Si O O O O O O Si O O Si O O O O O O Si O Si O Si Si O O O Si Si O O O O O O O Hf O O Hf O Hf O Hf Hf O Hf O Hf Hf O O Hf O O O Hf O O O O O O Hf O O Hf O O Hf O O Hf O Hf O Hf O Hf Hf Hf O Hf O Hf O O O Hf O O O O O O O O O Hf O O Hf Th O O Th Th Th O O O O O O O O Th O O O O Th O Th O Th", "tags": "111000111001100110111010000111100000001000100111101011110011111010111000221111211121221112211211222122211221112111112111122122111212121122111112111111111111111111111111", "positions_angstrom": [[7.477, 6.7, 11.858], [9.197, 0.357, 10.956], [0.998, 6.05, 11.174], [5.177, 0.056, 6.921], [10.236, 8.836, 7.306], [8.065, 0.122, 8.62], [2.256, 3.142, 12.917], [2.548, 10.182, 10.423], [6.494, 2.95, 11.233], [1.141, 4.42, 7.7], [4.697, 5.555, 5.74], [1.302, 2.942, 11.656], [8.08, 2.845, 11.678], [2.021, 5.082, 5.335], [1.091, 3.98, 6.134], [8.608, 0.967, 13.558], [4.822, 8.752, 13.901], [6.965, 6.523, 6.883], [8.858, 9.804, 9.737], [5.043, 5.233, 9.556], [1.022, 6.205, 9.54], [5.476, 10.496, 8.484], [8.194, 6.61, 9.308], [4.266, 1.364, 6.521], [8.49, 2.088, 6.891], [3.159, 6.142, 5.866], [2.283, 10.496, 5.55], [5.323, 0.823, 9.834], [4.19, 7.383, 14.621], [1.544, 2.19, 10.281], [5.648, 6.748, 9.874], [9.384, 10.019, 6.51], [2.674, 8.983, 6.064], [4.204, 9.258, 6.641], [2.622, 1.268, 6.534], [8.585, 3.684, 6.547], [8.774, 4.814, 7.727], [2.877, 6.382, 7.453], [2.535, 1.116, 9.629], [6.706, 0.15, 6.314], [2.934, 7.616, 5.182], [1.292, 8.655, 6.895], [3.667, 8.817, 12.664], [8.154, 0.487, 7.042], [1.854, 2.555, 5.955], [7.734, 8.794, 10.353], [3.386, 5.02, 9.485], [6.265, 8.554, 13.333], [4.65, 10.142, 14.739], [9.471, 7.399, 7.114], [10.245, 5.744, 16.665], [7.084, 4.106, 5.956], [5.08, 4.712, 14.578], [8.947, 1.522, 12.077], [6.533, 1.83, 10.052], [1.074, 4.868, 16.924], [10.009, 3.853, 5.701], [5.543, 4.683, 8.104], [2.314, 6.697, 11.779], [-0.09, 6.51, 12.355], [7.171, 7.219, 10.398], [7.071, 6.662, 15.58], [3.566, 10.149, 11.719], [2.164, 1.002, 8.093], [3.928, 5.774, 15.057], [2.068, 5.464, 8.516], [10.479, 2.16, 12.308], [4.003, 1.77, 9.74], [8.306, 4.999, 13.843], [8.352, 6.4, 7.746], [6.032, 5.204, 6.63], [10.206, 9.215, 8.887], [9.256, 3.423, 22.946], [1.75, 10.283, 22.327], [0.118, 2.636, 14.933], [2.445, 5.524, 14.407], [4.409, 6.458, 19.14], [7.906, 9.237, 15.413], [3.192, 8.684, 22.776], [2.606, 1.462, 15.412], [9.245, 4.534, 16.129], [8.098, 0.614, 18.892], [9.834, 8.767, 24.59], [5.824, 3.794, 21.774], [1.78, 1.688, 24.252], [2.961, 1.647, 22.589], [3.503, 10.257, 16.586], [4.863, 5.729, 21.783], [3.065, 5.303, 18.412], [4.009, 3.465, 22.742], [8.567, 1.504, 22.741], [0.386, 0.302, 20.776], [5.823, 9.344, 19.936], [6.691, 4.839, 23.486], [5.88, 10.588, 21.578], [9.49, 6.532, 17.853], [9.646, 7.117, 22.705], [7.093, 7.83, 24.517], [5.818, 6.703, 23.565], [10.036, 0.315, 16.076], [9.761, 10.258, 22.451], [1.385, 3.639, 22.452], [1.861, 8.735, 24.406], [6.664, 2.164, 22.383], [4.399, 1.414, 17.429], [0.507, 7.01, 24.166], [1.604, 6.899, 22.467], [1.926, 1.695, 20.747], [7.989, 0.729, 15.625], [10.005, 5.476, 20.76], [1.773, 5.114, 24.475], [3.338, 1.86, 19.146], [0.356, 8.868, 20.026], [6.486, 2.541, 15.481], [7.149, 4.682, 15.454], [10.193, 0.715, 18.853], [8.6, 5.327, 22.707], [9.929, 2.023, 21.16], [0.577, 3.7, 20.486], [6.792, 2.127, 19.362], [1.298, 7.113, 20.42], [2.904, 5.26, 22.766], [0.392, 3.472, 24.146], [0.058, 9.084, 13.466], [8.263, 8.626, 23.112], [9.776, 1.506, 24.434], [8.264, 5.254, 19.146], [7.472, 4.593, 20.891], [10.424, 6.671, 15.284], [7.26, 10.42, 23.11], [5.486, 7.404, 20.474], [9.797, 5.297, 24.487], [4.478, 1.53, 20.818], [5.277, 8.475, 22.328], [7.273, 7.062, 22.042], [6.755, 0.283, 17.249], [3.822, 6.85, 23.827], [4.188, 10.608, 23.014], [2.212, 0.179, 18.175], [3.053, 8.107, 20.879], [6.083, 2.613, 17.672], [3.86, 5.616, 16.632], [2.224, 5.17, 20.543], [0.568, 10.356, 24.04], [0.125, 2.604, 17.235], [7.019, 4.49, 17.568], [2.979, 0.74, 12.74], [1.711, 7.625, 13.763], [8.244, 7.626, 13.716], [4.218, 2.333, 14.115], [8.642, 9.23, 18.196], [4.419, 3.578, 18.74], [1.821, 3.236, 18.803], [5.06, 10.349, 11.112], [9.673, 3.714, 18.948], [7.917, 0.274, 20.818], [1.868, 9.277, 15.649], [1.692, 7.005, 18.488], [-0.05, 4.51, 13.907], [7.077, 6.902, 19.219], [0.709, 4.42, 11.369], [4.599, 8.795, 17.183], [5.596, 2.446, 12.466], [6.706, 8.312, 17.316], [8.43, 2.018, 17.204], [0.849, 0.565, 14.214], [5.817, 4.3, 10.658], [0.32, 9.112, 17.71]]}, "run_times": ["melt and quench of 2 cells with the learned potential PET-MAD, 64 runs (168 atoms): 2,776 to 5,001 s each on 4 vCPUs (AMD EPYC, Intel Xeon).", "r²SCAN relaxation, 127 runs (168 atoms): 162 to 802 s each on 16 vCPUs (AMD EPYC, Intel Xeon).", "HSE06 single point, 4 runs (168 atoms): 509 to 933 s each on 16 vCPUs (AMD EPYC, Intel Xeon)."]}